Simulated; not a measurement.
{"formula": "Tl6SeI4", "space_group": "P4/mnc", "property": "relaxed structure and ground state", "method": {"name": "OFR2", "program": "VASP 6.6.1", "in_general": "The crystal is relaxed with density functional theory in VASP, a plane-wave PAW code, using OFR2, a meta-GGA functional that takes the density's Laplacian in place of the orbitals' kinetic energy, with spin. DFT starts from a learned potential's guess (PET-MAD or PET-OMat) where that lies near the starting structure, and from the starting structure too where the guess goes far. A few collinear magnetic orders are tried wherever a moment survives, and the relaxation keeps the starting symmetry unless such an order lowers it. All this is at 0 K, for perfectly ordered crystals, without zero-point energy, spin–orbit coupling, a Hubbard U or long-range dispersion forces. VASP gives the energies, forces and stresses, and our own optimiser moves the atoms and the cell, with the stress corrected for the finite cutoff. In our tests 14 of 17 magnets with up to four atoms gave a result, for 4 to 38 core-hours each, and most larger ones hadn't after three hours on 16 CPUs. Its stress missed its energy's slope by enough to move the volumes of elemental H, Mn and Fe by 4 to 5%, and its forces on Zr were noisy by up to 0.08 eV/Å. Two elements that it doesn't take here converged in it to energies that seem too low by over 0.1 eV per atom, and a compound could do the same.", "caveats": ["Spin–orbit coupling, which is left out, may narrow this gap. In our tests on 202 insulators with thallium, pooled over methods from PBE and r²SCAN to hybrids and G₀W₀, it took 0.15 eV off the gap in the median, and up to 1.0.", "In our tests this functional took one or more elements, which it isn't run on, to energies that seem too low by over 0.1 eV per atom. A compound could do the same."]}, "structure": {"cell": {"a": 9.11, "c": 9.667}, "sites": [["Tl", "4e", 0, 0, 0.3055], ["Tl", "8h", 0.1071, 0.3165, 0], ["Se", "2a", 0, 0, 0], ["I", "8g", 0.165, 0.665, 0.25]], "relaxed_in": "OFR2", "starting_structure": "a measured one from the Crystallography Open Database", "before_relaxation": {"space_group": "P4/mnc", "cell": {"a": 9.178, "c": 9.675}, "sites": [["Tl", "4e", 0, 0, 0.3054], ["Tl", "8h", 0.1095, 0.317, 0], ["Se", "2a", 0, 0, 0], ["I", "8g", 0.163, 0.663, 0.25]]}}, "values": {"volume_Å3_per_atom": 36.47, "density_g_per_cm3": 7.5, "formation_energy_eV_per_atom": -0.61, "band_gap_eV": 1.55, "least_direct_gap_eV": 1.55, "magnetic_order": "none"}, "measured": ["Measured at an unlisted temperature: a = 9.178 Å and c = 9.675 Å (Johnsen et al., Journal of the American Chemical Society, 2011; COD 4106340). The relaxed volume is 1.6% smaller. In the measured cell, the relaxed fractional coordinates put every atom within 0.03 Å of its measured place."], "notes_on_the_results": {"notes": ["Relaxed Tl₆SeI₄: space group P4/mnc, 22 atoms in the primitive cell, 36.47 Å³ per atom, 7.50 g/cm³", "Neighbours: Tl1 has 1 Se at 2.95 Å, 4 I at 3.44 Å and 1 Tl at 3.76 Å. Tl2 has 1 Se at 3.04 Å, 6 I (4 at 3.47 and 2 at 4.02 Å) and 1 Tl at 3.87 Å. Se has 6 Tl (2 at 2.95 and 4 at 3.04 Å). I has 8 Tl (2 at 3.44, 4 at 3.47 and 2 at 4.02 Å).", "Formation energy: −0.610 eV per atom, from hcp Tl (space group P6_3/mmc), trigonal Se (space group P3_121) and solid I₂ (space group Cmce).", "Magnetism: no moments survive from a start with parallel spins.", "Band gap (OFR2): 1.55 eV, direct, at Γ. Spin–orbit coupling, which is left out, may narrow this gap. In our tests on 202 insulators with thallium, pooled over methods from PBE and r²SCAN to hybrids and G₀W₀, it took 0.15 eV off the gap in the median, and up to 1.0."]}, "run_times": {"this_calculation": ["VASP, OFR2 single point (22 atoms, 8 k-points, spin-polarised, light settings): 15 min on 4 vCPUs (AMD EPYC).", "The learned potential PET-OMat, finite-difference Hessian to precondition DFT's relaxation, 2 runs (22 atoms): 9 to 13 s each on 4 vCPUs (AMD EPYC).", "VASP, OFR2 relaxation, 2 runs (22 atoms): 16 min (36 k-points, 3 steps) and 22 min (8 k-points, 5 steps) on 16 vCPUs.", "VASP, OFR2 single point with band energies (22 atoms, 3×3×3 k-mesh, bands at 57 k-points): 19 min on 16 vCPUs (Intel Xeon).", "Together these used 16 vCPU-hours."]}}